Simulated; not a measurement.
{"formula": "K3Mg2MnF9", "space_group": "P-3m1", "property": "Bader charges", "method": {"name": "r²SCAN+U (U = 1.7 eV on Mn), with Bader's analysis of the density", "program": "our DFT code", "known_error": "In our tests on over 100 crystals, our DFT code's and VASP's mean charges of an element differed by 0.01 e in the median, and by about 0.3 e at most, in perchlorates, where our DFT code's match a calculation with all the electrons."}, "notes": ["A Bader charge is not an oxidation state: in a salt it's usually smaller, and in an alloy it also counts how the atoms share the space.", "Our own script averages the atoms' charges, and gives any maximum of the density on a bond between two like atoms of a non-metal or metalloid to those atoms.", "The remaining notes are on the crystal's structure and ground state.", "In our tests on five chlorides and bromides, the gap in r²SCAN with a U was up to 1.5 eV too narrow. We have tested no fluoride, whose gap may be several eV too narrow.", "r²SCAN+U can choose the wrong magnetic order, or give one to a crystal that really has none."], "caution": "The crystal's structure or ground state is in some doubt; see the notes after the results.", "values": {"mean_charges_e": {"K": 0.89, "Mg": 1.79, "Mn": 1.64, "F": -0.88}, "mean_basin_volumes_Å3": {"K": 17.6, "Mg": 4.4, "Mn": 9.5, "F": 14.2}}, "structure": {"cell": {"a": 5.723, "c": 7.023}, "sites": [["K", "1a", 0, 0, 0], ["K", "2d", "1/3", "2/3", 0.3344], ["Mg", "2d", "1/3", "2/3", 0.841], ["Mn", "1b", 0, 0, 0.5], ["F", "3e", 0.5, 0, 0], ["F", "6i", 0.1718, 0.8282, 0.675]], "relaxed_in": "r²SCAN+U (U = 1.7 eV on Mn)", "starting_structure": "a calculated one from the Alexandria database"}, "ground_state": {"method": "r²SCAN+U", "program": "our DFT code", "energy_above_hull_meV_per_atom": 1, "magnetic_order": "ferromagnetic", "kind_of_order_is_decided_in_this_method": false}, "notes_on_the_results": {"notes": ["The remaining notes are on the crystal's structure and ground state.", "The magnetic order is undecided, since the lowest states are too close to rank with confidence.", "The gap depends on the order: in r²SCAN+U and on the same k-points, another state, with opposed spins and no net moment, has a gap that is 0.16 eV wider."]}, "run_times": {"this_property": ["Our DFT code, r²SCAN+U single point with Bader charges (15 atoms, 288 k-points, spin-polarised): 34 s on 16 vCPUs (Intel Xeon)."]}}